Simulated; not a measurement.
{"formula": "Sb3O6TeCl", "space_group": "Cm", "property": "effective masses", "method": {"name": "r²SCAN+rVV10 without spin–orbit coupling or phonons, as the bare bands' conductivity masses, averaged over each edge's carriers at 300 K", "program": "The DFT code and BoltzTraP2 26.3.1", "known_error": "In our tests against HSE06 with spin–orbit coupling, r²SCAN's mean masses were 8% off for the electrons of 12 semiconductors and 13% off for the holes of nine, which were mostly too light."}, "notes": ["The layers lie in the bc plane.", "A carrier's mass is the harmonic mean over directions.", "The distance to the next band is the least at one k-point, among the states within 0.1 eV of the edge.", "Spin–orbit coupling on its heavy atoms can change the masses markedly.", "Coordinates of k are in the reciprocal axes of the conventional cell.", "The remaining notes are on the crystal's structure and ground state.", "The gap in r²SCAN+rVV10 is typically 20 to 30% too narrow, by our tests.", "With spin–orbit coupling a gap in r²SCAN+rVV10 is usually too narrow, so it needn't be nearer the real one than the gap without."], "structure": {"cell": {"a": 15.379, "b": 4.084, "c": 9.275, "beta": 122.29}, "sites": [["Sb", "2a", 0, 0, 0], ["Sb", "2a", -0.0011, 0, 0.3789], ["Sb", "2a", 0.3129, 0, 0.7228], ["O", "2a", 0.3757, 0, 0.5795], ["O", "2a", 0.4428, 0, 0.356], ["O", "2a", 0.4509, 0, 0.9373], ["O", "2a", 0.8545, 0, 0.3494], ["O", "2a", 0.8625, 0, 0.7777], ["O", "2a", 0.9368, 0, 0.1356], ["Te", "2a", 0.3137, 0, 0.3434], ["Cl", "2a", 0.6573, 0, 0.36]], "relaxed_in": "r²SCAN+rVV10", "starting_structure": "a calculated one from the Materials Project"}, "values": {"electron_mass_mₑ": 0.95, "electron_masses_by_direction_mₑ": {"along b": 0.43, "at 4° from a": 1.4, "at 4° from the normal to the ab plane": 10}, "electron_mass_within_layers_mₑ": 0.78, "electron_density_of_states_mass_mₑ": 3.1, "effective_density_of_conduction_states_at_300_K_per_cm3": 1.4e+20, "conduction_bottom_at": "near k = (1.08, 0.32, −0.12)", "distance_to_the_next_conduction_band_eV": 0.46, "hole_mass_mₑ": 1.3, "hole_masses_by_direction_mₑ": {"at 19° from [101]": 0.87, "along b": 0.95, "at 13° from [10−1]": 6.2}, "hole_mass_within_layers_mₑ": 1.4, "hole_density_of_states_mass_mₑ": 1.5, "effective_density_of_valence_states_at_300_K_per_cm3": 4.7e+19, "valence_top_at": "Γ", "distance_to_the_next_valence_band_eV": 0.44}, "ground_state": {"method": "r²SCAN+rVV10", "program": "dft", "energy_above_hull_meV_per_atom": 78, "magnetic_order": "none"}, "run_times": {"this_property": ["r²SCAN+rVV10 single point with band energies, 5 runs (11 atoms, 48 k-points): from 5 s (bands at 69 k-points) to 43 s (bands at 320 k-points) on 16 vCPUs, summing to 92 s.", "r²SCAN+rVV10 single point with band energies (11 atoms, 48 k-points, bands at 1 k-point): 11 s on 4 vCPUs (Intel Xeon).", "BoltzTraP2, band interpolation and Boltzmann transport (11 atoms, 2 bands, 587 irreducible k-points): 5 s on 4 vCPUs (Intel Xeon).", "Together these used 26 vCPU-minutes."]}}